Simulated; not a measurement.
{"formula": "Cs2Rb3IO6", "space_group": "C2/m", "property": "band gap", "method": {"name": "HSE06, without phonons or spin–orbit coupling, but for the values that name the coupling", "program": "dft", "known_error": "In our tests on 150 semiconductors to which it gave 1 to 4 eV, HSE06 missed the measured gap by 0.3 eV on average, and was up to about 1 eV too narrow in ionic ones."}, "notes": ["The change that spin–orbit coupling makes to the gap is from HSE06 made self-consistent with it.", "Coordinates of k are in the reciprocal axes of the conventional cell."], "values": {"band_gap_eV": 3.38, "gap_type": "indirect, but nearly direct", "valence_top_at": "zone-boundary point k = (0, 0, 0.5)", "conduction_bottom_at": "Γ", "least_direct_gap_eV": 3.39, "least_direct_gap_at": "Γ", "band_gap_with_spin_orbit_eV": 3.38, "least_direct_gap_with_spin_orbit_eV": 3.39}, "structure": {"cell": {"a": 6.804, "b": 11.67, "c": 6.737, "beta": 111.98}, "sites": [["Cs", "4g", 0, 0.3249, 0], ["Rb", "2a", 0, 0, 0], ["Rb", "4h", 0, 0.1655, 0.5], ["I", "2d", 0, 0.5, 0.5], ["O", "4i", 0.3362, 0, 0.6772], ["O", "8j", 0.1805, 0.3841, 0.6775]], "relaxed_in": "r²SCAN", "starting_structure": "a calculated one from the Open Quantum Materials Database"}, "ground_state": {"method": "r²SCAN", "program": "dft", "energy_above_hull_meV_per_atom": 0, "band_gap_eV": 2.38, "band_gap_with_spin_orbit_eV": 2.38, "magnetic_order": "none"}, "run_times": {"this_property": ["HSE06 single point with band energies, 2 runs (12 atoms): 8 s (36 k-points, bands at 3 k-points) and 11 s (20 k-points, bands at 1 k-point) on 16 vCPUs.", "HSE06+SOC single point with band energies (12 atoms, 20 k-points, bands at 1 k-point): 94 s on 16 vCPUs (Intel Xeon).", "Together these used 30 vCPU-minutes."]}}